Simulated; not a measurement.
{"formula": "Sc3Ga5O12", "space_group": "Ia-3d", "property": "point defect", "of": {"defect": "Cl on O's site"}, "method": {"name": "r²SCAN supercell at one k-point, searched from several starting structures in PBEsol, relaxed in VASP, given its energies by single points in our DFT code, corrected for its size, and set against HSE06's band edges", "program": "VASP 6.6.1 for the supercells' structures, with our DFT code for their energies, our DFT code for the band edges and the permittivity, and pydefect 0.10.1 for the correction", "known_error": "Twenty donors' levels were 0.15 eV from measured ones on average, but the seven deeper than 0.1 eV were 0.4 off and the worst 1.4; formation energies were 0.5 eV off for Schottky and Frenkel pairs, nearly all in halides, and a like calculation of neutral oxygen vacancies was 0.8 eV off. All those tests but the oxygen vacancies' had VASP's energies for the supercells, and not our DFT code's. The cells weren't relaxed again in our DFT code, which would usually change the energies only slightly."}, "notes": ["Charges from +1 to −1 were calculated, in a supercell of 80 atoms whose images lie 10.3 Å apart. There, at one mean-value k-point, away from Γ, VASP relaxed eleven defect structures with PBEsol, and then, with r²SCAN, the best at each charge that the defect held. A relaxation stops, often at its first step in the second functional, once it is predicted to gain under 4 meV more in the first or 8 meV in the second, and that gain is counted. One that runs out of steps may have up to 50 meV left. The size correction (after Kumagai and Oba) uses a static permittivity of 21.", "The remaining notes are on the crystal's structure and ground state.", "The gap in r²SCAN is typically 20 to 30% too narrow, by our tests."], "caution": "Some of these results are doubtful; see the notes after them.", "structure": {"cell": {"a": 11.95}, "sites": [["Sc", "24c", 0.125, 0, 0.25], ["Ga", "16a", 0, 0, 0], ["Ga", "24d", 0.375, 0, 0.25], ["O", "96h", 0.0242, 0.0596, 0.6519]], "relaxed_in": "r²SCAN", "starting_structure": "a calculated one from the Alexandria database"}, "values": {"host_band_gap_eV": 5.45, "stable_charges": [1], "further_charges_may_be_stable": true, "transition_levels": [], "formation_energy_with_fermi_level_at_valence_band_top_eV": {"+1": -1.17}, "formation_energy_with_fermi_level_in_mid_gap_eV": 1.55, "growth_for_these_energies": {"favours_the_defect": "most", "chemical_potentials_from_elements_at_0_K_eV": {"Cl": -1.86, "O": -3.36}, "in_equilibrium_with": ["the phases into which the crystal would decompose, in its place", "solid ScGaO₃ from the Materials Project", "solid GaO from our own calculations", "solid ScOCl (structure by analogy)"]}}, "ground_state": {"method": "r²SCAN", "program": "our DFT code", "energy_above_hull_meV_per_atom": 51, "magnetic_order": "none"}, "notes_on_the_results": {"notes": ["Aligned by the mean electrostatic potential, HSE06's valence-band top lies 0.73 eV below r²SCAN's, and its conduction-band bottom 0.48 eV above r²SCAN's, whose gap is 4.23 eV with the supercell's settings. Unless it is said below, a deep level stays put while those edges move, so its depth changes by that edge's shift.", "The formation energies and levels are from single points in our DFT code with r²SCAN, at the same k-point, on the structures that VASP relaxed: the perfect cell's and the defect's at charges of +1, 0 and −1, and also as the trapped electron distorts it. The elements' energies are our DFT code's too, as the chemical potentials are. The structures, the spins, the orbitals that decide which states count and the relaxation that follows a capture are VASP's. So are r²SCAN's own gap and band edges above.", "At a charge of +1, it has 2 Ga at 2.23 to 2.33 Å, 2 Sc at 2.57 to 2.62 Å and 2 O at 2.71 Å, where O had 2 Ga at 1.83 to 1.97 Å, 2 Sc at 2.25 to 2.32 Å and 2 O at 2.58 Å, and lies 0.3 Å off the site. At a charge of −1, it has 2 Ga at 2.36 to 2.52 Å, 2 Sc at 2.60 Å and 5 O at 2.71 to 2.83 Å, where O had 2 Ga at 1.83 to 1.97 Å, 2 Sc at 2.25 to 2.32 Å and 4 O at 2.58 to 2.88 Å, and lies 0.4 Å off the site, and one Ga atom has moved 1.0 Å away from the defect's site.", "These energies put the crystal 51 meV per atom above its competing phases of other formulas, so it is taken as level with them, which narrows the chemical potentials' range or fixes them.", "The following capture's numbers are only for information, and aren't settled, since the energy of one of its two charges isn't. At a charge of 0 the defect can capture a hole from the valence-band top, which frees 4.84 eV. The atoms then move, by 3.3 amu^½ Å in mass-weighted distance, and give 1.54 eV to phonons, so the emission peaks at 3.30 eV. Of that relaxation, 0.35 eV is the correction for the cell's size, mostly for the ions' polarisation beyond it. The motion and its forces are only those within the cell. By the forces that set off that motion, the phonons' mean energy is 60 meV, and so the Huang–Rhys factor is 25. That makes the band 0.72 eV wide at half its height in the cold, and 0.79 eV at 300 K. The two states' parabolas cross 1.8 eV up, which is the classical barrier to capture without light. Any error in HSE06's gap passes into these energies. This capture is at the level (+1/0), 4.84 eV above the valence-band top and 0.61 eV below the conduction-band bottom. That isn't among the levels above, since the state at a charge of 0 misses being stable by 0.13 eV where it comes nearest. In that state the electron traps itself. 30% of its orbital is on one Ga, with 29% in all on four O and 7% on another Ga nearby. The first Ga's 3 bonds to O, of 1.78 to 1.81 Å, lengthen by 0.07 Å, and its bond to Cl, of 2.23 Å, lengthens by 0.17 Å. The Ga moves 0.29 Å relative to those neighbours.", "At a charge of −1, but for the move of the conduction-band bottom to HSE06's, electrons are bound hardly more deeply than in the perfect crystal, if at all, and may lie on the host. So that charge isn't counted. Whether a charge more negative than +1 is stable isn't known, since that turns on an energy that this method can't give.", "These numbers aren't settled, and are only for information. With the Fermi level at the valence-band top, the formation energy came out at 3.66 eV at a charge of 0 and 8.23 eV at −1. Counted from the valence-band top, the runs put the level (+1/−1) at 4.70 eV.", "Cl₂ and O₂ are taken as no richer than at 1000 K and 1 bar, and all else is at 0 K. With the Fermi level less than 1.17 eV above the valence-band top its energy is below zero, so it would form until it had pushed the Fermi level back. No growth is in equilibrium with so unstable a crystal. Its own atoms' chemical potentials are on average 0.05 eV higher than those that are used, and one element's may be many times that, which would shift the formation energies, but not the levels. The supercell's shape and volume were held, and the strain around this Cl reaches its images, so the formation energies may be too high or too low.", "Only the nearest neighbours are listed, so longer bonds may be left out. HSE06 often makes so wide a gap too narrow, by a few tenths of an eV or, in the widest, by over 2 eV, so levels may lie further from one edge or both than is given, and one just inside the true gap may be missed. The edges' error also passes into the formation energies of charged states, and of those with a shallow or localised carrier."]}, "run_times": {"this_property": ["Our DFT code, r²SCAN single point (80 atoms, 3×3×3 k-mesh): 19 s on 4 vCPUs (Intel Xeon 6975P-C).", "Our DFT code, HSE06 single point (80 atoms, 2×2×2 k-mesh): 4.2 min on 16 vCPUs (Intel Xeon).", "Our DFT code, r²SCAN single point with band energies (80 atoms, 3×3×3 k-mesh, bands at 4 k-points): 25 s on 4 vCPUs (Intel Xeon 6975P-C).", "Our DFT code, r²SCAN DFPT Γ-point phonons, permittivity and Born charges with their ground state (80 atoms, 3×3×3 k-mesh, further k-points of its own for the field's response): 11 s on one H100 GPU.", "pydefect, finite-size charge corrections, 17 runs: 2 to 4 s each on 4 vCPUs, summing to 39 s.", "Our DFT code, r²SCAN single point, 5 runs (80 atoms, 1 k-point): from 23 s (charged cell) to 59 s (spin-polarised) on 4 vCPUs (Intel Xeon), summing to 2.9 min.", "Our DFT code, r²SCAN single point with band energies, 2 runs (80 atoms, 3×3×3 k-mesh, bands at 11 k-points): 2.5 to 3.7 min each on 4 vCPUs (Intel Xeon).", "Its runs, timed or not, include those on the perfect crystal, and any on an element, but not those behind its hull of competing phases."]}}